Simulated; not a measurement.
{"material": "amorphous Al₆₆Li₃₄ oxide", "family": "silicate glasses and oxynitrides", "design": {"base": "Al", "second": "Li", "second_percent": 34, "third": null, "third_percent": 0, "fourth": null, "fourth_percent": 0, "nitrogen": 0}, "nominal_atomic_percent": {"Al": 30.56, "Li": 15.74, "O": 53.7}, "method": "One cell of this glass, which learned potentials quenched from the melt and DFT then relaxed. One cell's values scatter about the glass's. Springs kept the hot anions from pairing. So fast a quench leaves more disorder than a real glass has, and the composition may really crystallise or unmix. VASP then calculated the cells in r²SCAN+rVV10 at one k-point, without spin. A cell counts as relaxed if no force is over 0.15 eV/Å. A learned potential proposes how the ions follow a strain or a field, and directions in which it slides are pinned. That can leave one cell's modulus a fifth too high. The moduli are Voigt's averages, an upper bound. Neighbours are counted within 1.32 times the cation's usual distance to its three nearest anions, and their means are over the cations. The mean bond length averages each kind of bond's median. The formation energy is from the elements' crystals and molecules, whose runs had their own cutoff and k-meshes, with no correction. The electrons' responses are plain r²SCAN's. The spectrum is of independent electrons on a finer mesh, with the empty bands raised by HSE06's shift. Tauc's line is fitted where α is 30,000 to 200,000 per cm, and no gap is given where it ends well below the cells' lowest transitions. The index is at 633 nm, from ε∞ in a finite field, with that spectrum's dispersion.", "check_against_measurements": {"summary": "Against measurements on dense films and bulk glasses of oxides and oxynitrides, this method's mean error, and its root-mean-square error in a change, were: density 1% low and 5% (45 cases); Young's modulus 18% low and 21% (29 cases); index 1% high and 3% (34 cases); dielectric constant κ 3% low and 37% (76 cases); Tauc gap 13% low and 23% (31 cases, and 1 with no value). Over amorphous materials of all sorts, they were 1% high and 2% for 50 bond lengths, and 1% high and 13% for 53 coordination numbers. No formation energy or thermal conductivity was compared.", "properties": {"density": {"bar": "met", "least_change_taken_as_resolved": "12%"}, "Young's modulus": {"bar": "missed, with an error in a change of 21% (23% among films), against a bar of 11% and 64% for predicting no change", "least_change_taken_as_resolved": "26%"}, "refractive index": {"bar": "missed, with an error in a change of 4.1% among films, against a bar of 3.5% and 19% for predicting no change", "least_change_taken_as_resolved": "7%"}, "dielectric constant κ": {"bar": "missed, with an error in a change of 37% (45% among films), against a bar of 15% and 90% for predicting no change", "least_change_taken_as_resolved": "57%"}, "Tauc gap": {"bar": "missed, with an error in a change of 23%, against a bar of 9% and 39% for predicting no change", "least_change_taken_as_resolved": "26%"}, "mean bond length": {"bar": "missed, with an error in a change of 2.7% among films, against a bar of 2% and 22% for predicting no change", "least_change_taken_as_resolved": "4%"}, "mean coordination number": {"bar": "missed, with an error in a change of 13% (15% among films), against a bar of 10% and 69% for predicting no change", "least_change_taken_as_resolved": "17%"}}}, "atoms_in_the_cell": {"Al": 31, "Li": 15, "O": 54}, "density_g_per_cm3": 2.741, "youngs_modulus_gpa": 110.929, "mean_coordination": 4.022, "mean_bond_length_angstrom": 1.832, "formation_energy_ev_per_atom": -3.022, "bulk_modulus_gpa": 81.607, "shear_modulus_gpa": 43.555, "failures": [], "structure_from_the_learned_potential": {"cubic_cell_side_angstrom": 10.326, "positions_angstrom": {"Al": [[9.74, 6.725, 2.694], [9.356, 3.859, 9.025], [0.963, 9.465, 4.938], [10.055, 3.634, 3.299], [4.788, 4.181, 7.683], [8.944, 1.87, 1.034], [0.673, 0.957, 3.026], [7.032, 5.957, 3.934], [1.928, 7.924, 9.329], [5.741, 9.472, 5.454], [3.911, 6.872, 0.47], [7.133, 5.6, 0.666], [7.503, 5.847, 7.84], [6.459, 2.735, 10.128], [8.369, 3.62, 5.911], [4.847, 9.137, 2.206], [3.766, 3.499, 4.743], [2.999, 0.26, 10.284], [2.397, 10.131, 7.42], [4.903, 9.121, 8.47], [9.48, 6.61, 10.061], [5.955, 2.031, 6.747], [3.395, 0.413, 4.289], [5.179, 6.764, 6.28], [4.716, 4.558, 1.785], [7.191, 9.856, 0.298], [8.524, 8.102, 5.516], [0.904, 1.914, 9.01], [1.854, 4.341, 7.2], [10.318, 9.311, 0.805], [2.156, 7.144, 6.175]], "Li": [[2.203, 4.944, 2.631], [10.187, 9.335, 7.954], [1.762, 4.992, 10.222], [2.079, 8.26, 2.703], [7.643, 8.868, 3.18], [4.715, 1.664, 2.156], [8.514, 0.683, 5.347], [7.811, 8.332, 8.711], [10.078, 6.978, 7.333], [4.108, 6.619, 3.883], [7.143, 3.54, 3.096], [2.257, 2.758, 1.499], [0.767, 4.964, 5.07], [0.824, 2.202, 5.674], [3.55, 3.314, 9.963]], "O": [[2.238, 3.623, 5.626], [7.4, 4.537, 4.815], [3.922, 1.99, 3.844], [10.213, 0.53, 4.522], [5.283, 5.739, 0.398], [7.451, 9.415, 5.055], [1.093, 2.629, 2.867], [5.361, 3.024, 1.121], [5.801, 5.628, 7.505], [0.113, 7.71, 9.072], [6.428, 9.522, 9.111], [1.625, 9.445, 0.018], [9.712, 2.287, 9.841], [3.676, 0.116, 8.591], [10.061, 8.718, 6.078], [5.895, 7.015, 4.711], [8.792, 9.222, 10.278], [8.741, 2.965, 2.367], [1.79, 7.904, 4.645], [0.926, 0.531, 7.977], [7.754, 6.53, 9.432], [6.54, 9.158, 1.767], [8.502, 7.119, 3.964], [8.697, 6.365, 1.328], [7.354, 1.31, 0.433], [2.185, 8.353, 7.539], [2.025, 10.183, 3.249], [0.626, 3.298, 7.953], [6.563, 5.225, 2.388], [2.25, 1.862, 10.156], [7.623, 2.085, 6.268], [10.014, 0.559, 1.617], [5.699, 2.785, 8.478], [4.94, 3.383, 6.114], [4.069, 4.722, 3.494], [3.057, 4.347, 1.121], [3.972, 8.058, 9.494], [7.662, 4.028, 10.111], [4.721, 9.58, 3.965], [3.602, 6.227, 5.959], [3.203, 4.322, 8.341], [5.213, 0.588, 6.247], [0.205, 8.157, 2.114], [5.2, 8.424, 6.844], [3.969, 7.624, 2.093], [1.066, 5.863, 6.717], [4.146, 0.124, 1.248], [10.257, 5.096, 9.796], [2.374, 0.117, 5.723], [2.2, 6.671, 0.16], [9.861, 3.464, 5.045], [8.084, 7.192, 6.922], [0.332, 5.306, 3.174], [8.479, 4.421, 7.528]]}}, "structure_relaxed_by_dft": {"cubic_cell_side_angstrom": 10.301, "positions_angstrom": {"Al": [[9.715, 6.752, 2.699], [9.309, 3.811, 8.983], [0.996, 9.46, 4.863], [10.07, 3.657, 3.27], [4.778, 4.162, 7.632], [8.89, 1.888, 1.021], [0.72, 1.024, 3.005], [7.006, 5.947, 3.94], [1.868, 7.925, 9.325], [5.705, 9.401, 5.424], [3.689, 6.579, 0.516], [7.16, 5.598, 0.637], [7.5, 5.826, 7.805], [6.397, 2.712, 10.087], [8.355, 3.591, 5.893], [4.799, 8.992, 2.188], [3.753, 3.476, 4.698], [2.973, 0.286, 10.289], [2.436, 10.105, 7.394], [4.822, 8.907, 8.551], [9.523, 6.588, 10.025], [5.918, 1.995, 6.681], [3.442, 0.415, 4.294], [5.16, 6.738, 6.277], [4.843, 4.62, 1.805], [7.134, 9.793, 0.34], [8.501, 8.091, 5.484], [0.93, 1.933, 9.016], [1.848, 4.33, 7.171], [10.273, 9.35, 0.86], [2.149, 7.134, 6.163]], "Li": [[2.222, 5.177, 2.605], [10.203, 9.354, 7.865], [1.658, 5.001, 10.211], [2.063, 8.249, 2.661], [7.693, 8.877, 3.154], [4.864, 1.544, 2.128], [8.531, 0.665, 5.316], [7.87, 8.312, 8.737], [10.043, 6.994, 7.269], [4.04, 6.623, 3.919], [7.185, 3.52, 3.197], [2.561, 2.861, 1.658], [0.77, 4.971, 5.049], [0.812, 2.17, 5.705], [3.593, 3.394, 9.955]], "O": [[2.241, 3.598, 5.604], [7.367, 4.541, 4.845], [3.932, 1.989, 3.749], [10.241, 0.6, 4.511], [5.357, 5.78, 0.41], [7.422, 9.397, 5.034], [1.152, 2.696, 2.804], [5.201, 3.017, 1.035], [5.798, 5.602, 7.482], [0.056, 7.728, 8.981], [6.348, 9.344, 9.173], [1.579, 9.468, 0.03], [9.664, 2.243, 9.788], [3.68, 0.009, 8.632], [10.045, 8.718, 5.993], [5.859, 7.004, 4.702], [8.757, 9.232, 0.008], [8.735, 2.977, 2.37], [1.828, 7.879, 4.617], [0.99, 0.57, 7.963], [7.793, 6.484, 9.392], [6.506, 9.075, 1.806], [8.46, 7.091, 3.955], [8.714, 6.367, 1.315], [7.276, 1.292, 0.469], [2.144, 8.343, 7.513], [2.043, 10.186, 3.24], [0.629, 3.289, 7.927], [6.597, 5.16, 2.393], [2.288, 1.927, 10.178], [7.598, 2.049, 6.222], [9.989, 0.626, 1.634], [5.679, 2.749, 8.419], [4.923, 3.362, 6.068], [4.075, 4.7, 3.46], [3.173, 4.71, 1.041], [3.812, 7.786, 9.452], [7.632, 3.973, 10.107], [4.685, 9.485, 3.933], [3.586, 6.19, 5.959], [3.201, 4.325, 8.312], [5.13, 0.6, 6.09], [0.134, 8.258, 2.23], [5.165, 8.395, 6.855], [3.887, 7.492, 2.09], [1.057, 5.85, 6.695], [4.149, 0.038, 1.229], [10.206, 5.041, 9.752], [2.393, 0.111, 5.699], [1.895, 6.739, 0.295], [9.846, 3.478, 5.016], [8.071, 7.163, 6.875], [0.347, 5.342, 3.166], [8.439, 4.373, 7.507]]}}, "run_times": ["melt and quench on the learned potential PET-MAD-S 1.6 (with VASP's single points, to correct its pressure), 6 runs (99 to 100 atoms): 3,180 to 6,664 s each on 4 vCPUs (AMD EPYC, Intel Xeon).", "r²SCAN+rVV10 relaxation in VASP, 6 runs (99 to 100 atoms): 237 to 460 s each on 16 vCPUs (AMD EPYC, Intel Xeon).", "r²SCAN response to a field in VASP, 4 runs (99 to 100 atoms): 668 to 732 s each on 16 vCPUs (AMD EPYC, Intel Xeon).", "r²SCAN+rVV10 force constants in VASP, 4 runs (99 to 100 atoms): 411 to 648 s each on 16 vCPUs (AMD EPYC, Intel Xeon).", "r²SCAN+rVV10 elastic constants in VASP, 6 runs (99 to 100 atoms): 568 to 1,520 s each on 16 vCPUs (AMD EPYC).", "HSE06 levels in VASP, 4 runs (99 to 100 atoms): 69 to 131 s each on 16 vCPUs (AMD EPYC, Intel Xeon).", "r²SCAN optical spectrum in VASP, 4 runs (99 to 100 atoms): 365 to 570 s each on 16 vCPUs (AMD EPYC, Intel Xeon)."]}